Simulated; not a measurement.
{"formula": "Mg3ZnIn3", "space_group": "Cmmm", "property": "optical response and colour of a metal", "method": {"name": "r²SCAN", "program": "dft", "known_error": "In our tests on 21 metals, its reflectance near 633 nm missed the measured one by 4 percentage points in the median, but by 19 to 28 in copper, TiN and AuAl₂, and in an earlier test by 38 in VN."}, "notes": ["The spectrum is that of independent particles, without local fields or spin–orbit coupling. The free electrons' damping isn't calculated, but taken as 0.1 eV. The transitions between bands are smeared by 0.1 eV, and their lifetimes, which would smooth peaks and dips, are left out.", "A reflectance is a flat surface's at normal incidence, and the colour is that of its mirror reflection in daylight. They and ε are means over polarisations. The film is free-standing and has that mean ε, and the sunlight is AM1.5G. The sphere is far smaller than the wavelength, and a value for a range is a mean over photon energy. The dip is the lowest clear local minimum from 390 to 750 nm, and its place is only rough.", "The lowest plasmon is taken as the first energy at which ε₁ rises through zero with an ε₂ under 2, or under 5 if that zero is sharp. The strongest peak of energy loss can lie far higher. Over 8 eV ε₁ often grazes zero, so the plasmon can be many eV wide, and another zero could have counted. Its energy hasn't been tested against measurement."], "structure": {"cell": {"a": 9.607, "b": 9.804, "c": 6.602}, "sites": [["Mg", "4k", 0, 0, 0.2339], ["Mg", "8m", 0.25, 0.25, 0.2331], ["Zn", "4i", 0, 0.2529, 0], ["In", "4g", 0.3344, 0, 0], ["In", "4h", 0.2825, 0, 0.5], ["In", "4j", 0, 0.2629, 0.5]], "relaxed_in": "r²SCAN", "starting_structure": "a calculated one from the Alexandria database"}, "values": {"unscreened_plasma_energy_of_free_electrons_eV": 6.61, "least_unscreened_plasma_energy_over_polarisations_eV": 5.98, "polarisation_of_plasmon_and_onset": "along c", "lowest_plasmon_eV": 11.44, "interband_onset_eV": null, "reflectance_percent": {"450 nm": 76, "550 nm": 76, "633 nm": 80, "650 nm": 82}, "permittivity_at_633_nm": {"ε1": -21, "ε2": 14}, "dip_in_reflectance": {"wavelength_nm": 500, "reflectance_percent": 72}, "interband_ε2": {"0.5 eV": 187, "0.75 eV": 98, "1 eV": 46, "1.25 eV": 31, "1.5 eV": 20, "2 eV": 14, "3 eV": 9.6, "5 eV": 1.5}, "plasmonic_quality_−ε1/ε2_at_633_nm": 1.5, "colour_CIELAB": {"L*": 90, "a*": 3, "b*": 0, "C*": 3}, "sunlight_absorbed_by_an_opaque_piece_percent": 16, "daylight_through_a_10_nm_film_percent": 21, "width_of_hyperbolic_range_eV": 0.0, "absorption_of_a_small_sphere_in_water_um2_per_um3": {"400 to 700 nm": 9.2, "700 to 1350 nm": 1.4}, "mean_interband_ε2_from_800_to_2500_nm": 67}, "ground_state": {"method": "r²SCAN", "program": "dft", "energy_above_hull_meV_per_atom": 59, "magnetic_order": "none"}, "notes_on_the_results": {"notes": ["The free electrons' plasma energy is 6.61 eV (6.0 along a, 6.6 along b and 7.2 along c). The plasmon is given for light polarised along c, where the crystal conducts best. With the transitions between bands, the lowest plasmon lies at 11.44 eV, where that polarisation's ε₁ rises through zero and ε₂, with the free electrons' part, is 0.19.", "For light polarised along c, the ε₂ of the transitions between bands is already over 1 at 0.3 eV, the lowest energy that is looked at, so no onset is given. A clear window, in which it stays under 1 just above the plasmon, is looked for only where the plasmon lies under 5 eV.", "At 633 nm, by axis, ε is −16 + 16i along a, −22 + 15i along b and −24 + 9.4i along c. Depending on the polarisation, it reflects 73% along a, 80% along b and 87% along c, a contrast of 14 points.", "The absorption of a small sphere of it in water has no strong, clear peak between 0.5 and 5 eV, but rises to 118 μm² per μm³ by 5 eV. The sphere's plasmon needs ε₁ near −3.5 and a small ε₂."]}, "run_times": {"this_property": ["r²SCAN single point with independent-particle optics (14 atoms, 200 k-points, 100-point k-mesh for the optics, 171 bands, k·p interpolation between the k-points): 2.8 min on 4 vCPUs (Intel Xeon)."]}}